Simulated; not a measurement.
{"formula": "Rh2IrIn4", "space_group": "R-3m", "property": "optical response and colour of a metal", "method": {"name": "r²SCAN", "program": "dft", "known_error": "In our tests on 21 metals, its reflectance near 633 nm missed the measured one by 4 percentage points in the median, but by 19 to 28 in copper, TiN and AuAl₂, and in an earlier test by 38 in VN."}, "notes": ["The spectrum is that of independent particles, without local fields or spin–orbit coupling. The free electrons' damping isn't calculated, but taken as 0.1 eV. The transitions between bands are smeared by 0.1 eV, and their lifetimes, which would smooth peaks and dips, are left out.", "A reflectance is a flat surface's at normal incidence, and the colour is that of its mirror reflection in daylight. They and ε are means over polarisations. The film is free-standing and has that mean ε, and the sunlight is AM1.5G. The sphere is far smaller than the wavelength, and a value for a range is a mean over photon energy.", "The lowest plasmon is taken as the first energy at which ε₁ rises through zero with an ε₂ under 2, or under 5 if that zero is sharp. The strongest peak of energy loss can lie far higher. Over 8 eV ε₁ often grazes zero, so the plasmon can be many eV wide, and another zero could have counted. Its energy hasn't been tested against measurement."], "structure": {"cell": {"a": 4.517, "c": 21.824}, "sites": [["Rh", "6c", 0, 0, 0.2535], ["Ir", "3a", 0, 0, 0], ["In", "6c", 0, 0, 0.1288], ["In", "6c", 0, 0, 0.3801]], "relaxed_in": "r²SCAN", "starting_structure": "a calculated one from the Alexandria database"}, "values": {"unscreened_plasma_energy_of_free_electrons_eV": 4.89, "least_unscreened_plasma_energy_over_polarisations_eV": 3.79, "polarisation_of_plasmon_and_onset": "across c", "lowest_plasmon_eV": 12.44, "interband_onset_eV": null, "reflectance_percent": {"450 nm": 39, "550 nm": 53, "633 nm": 58, "650 nm": 57}, "permittivity_at_633_nm": {"ε1": -5.0, "ε2": 18}, "interband_ε2": {"0.5 eV": 33, "0.75 eV": 29, "1 eV": 17, "1.25 eV": 15, "1.5 eV": 24, "2 eV": 17, "3 eV": 8.1, "5 eV": 9.5}, "plasmonic_quality_−ε1/ε2_at_633_nm": 0.27, "colour_CIELAB": {"L*": 78, "a*": 1, "b*": 14, "C*": 14}, "sunlight_absorbed_by_an_opaque_piece_percent": 44, "daylight_through_a_10_nm_film_percent": 34, "width_of_hyperbolic_range_eV": 0.0, "absorption_of_a_small_sphere_in_water_um2_per_um3": {"400 to 700 nm": 22, "700 to 1350 nm": 6.6}, "mean_interband_ε2_from_800_to_2500_nm": 22}, "ground_state": {"method": "r²SCAN", "program": "dft", "energy_above_hull_meV_per_atom": 38, "magnetic_order": "none"}, "notes_on_the_results": {"notes": ["The free electrons' plasma energy is 4.89 eV (5.4 across c and 3.8 along c). The plasmon is given for light polarised across c, where the crystal conducts best. That polarisation's ε₁ first rises through zero at 1.34 eV, but with an ε₂ of 15 that is too damped to count as a plasmon. The lowest zero that is sharp, or has little loss, is the plasmon at 12.44 eV.", "Up to 8 eV, the mean ε₂ of the transitions between bands has a local peak of 24 at 1.6 eV. For light polarised across c, the ε₂ of the transitions between bands is already over 1 at 0.3 eV, the lowest energy that is looked at, so no onset is given. A clear window, in which it stays under 1 just above the plasmon, is looked for only where the plasmon lies under 5 eV.", "At 633 nm, depending on the polarisation, it reflects 56% across c and 61% along c, a contrast of 5 points.", "The absorption of a small sphere of it in water has no strong, clear peak between 0.5 and 5 eV. The sphere's plasmon needs ε₁ near −3.5 and a small ε₂.", "From 1.07 eV to 1.34 eV, ε₁ is negative for one polarisation and positive for another, and that is the widest of several such stretches. But to count as hyperbolic it has to be larger in size than ε₂ in both, and no such range is 0.05 eV wide. Within that stretch it comes nearest at 1.25 eV, where ε is −4.6 + 13i across c and 7.1 + 21i along c."]}, "run_times": {"this_property": ["r²SCAN single point with independent-particle optics (7 atoms, 500 k-points, 106 bands, k·p interpolation between the k-points): 63 s on 4 vCPUs (AMD EPYC)."]}}